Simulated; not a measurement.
{"film": "amorphous Si₄O₅N₂", "gas": "NH₃", "method": "Plane-wave PAW DFT in VASP 6.6.1, at Γ, in fixed periodic cells with one neutral molecule or atom of the gas. The learned potential PET-MAD-S 1.6, with D3, proposed the sites and paths, and chose the optimiser's steps. Any structure here was then relaxed on r²SCAN+rVV10's own forces, with a cutoff of 400 eV and VASP's standard PAW datasets for most non-metals. Those settings also gave the vibrations, and leave multiple bonds such as N₂'s about 1% too long. Energies are single points at those structures, with more accurate datasets and a cutoff of 600 eV, in r²SCAN+rVV10, rev-vdW-DF2, PBE0-D3(BJ) and r²SCAN. The last lacks long-range dispersion, and any of them may prefer another site or path than the first's. Spin is assumed to be absent. Energies have no zero-point or thermal term, unless they say so.", "cells": "The film is modelled by 6 periodic cells, with no surface, which were chosen from 32 for a low energy, a wide gap and few dangling bonds. First learned NEP potentials quenched them from the melt at a median of about 4 K/ps and a chosen density, with springs against gas molecules, and the learned PET-MAD-S 1.6 annealed those. r²SCAN, in an earlier build of our DFT code, then aged each by keeping whichever of over 100 local disturbances lowered it, and r²SCAN+rVV10 relaxed it to zero stress. This case tried 5 of them, with their atoms relaxed again in VASP.", "check_against_measurements": "This case has no verdict of its own. r²SCAN+rVV10's medians, with zero-point energy, were compared with measurements by marks that were set beforehand. Plain, melt-quenched amorphous SiO₂ passes, against silica glass. For He, Ne, H₂, O₂, Ar and N₂ the barriers to diffusion are off by 0.11 eV (14%) on average, and the permeabilities, at 200 to 1,000 °C, by a factor of 5. With Kr too, the permeabilities' activation energies are off by 0.16 eV (19%). Ar's barriers are too high, and O₂'s and N₂'s too low. SiO₂ of ordinary density that was built by bond switching is too open: its permeabilities are about 30 times too high, and their activation energies just miss their mark of 25%. A looser set of four barriers to diffusion, whose real films may differ from these cells, is off by 44%, and misses its mark of 35%. He's in amorphous ZrSiO₄ is within 1%, and water's is too low by under 10% in SiO₂ and by about a quarter in porous SiCOH, but H₂'s in hydrogenated carbon is six times too high. Against membranes that probably have pores or defects, with no mark, the activation energies of He and H₂ in SiC:H are six to eight times too high, and in the most methylated SiCOH, He's is about 20% too high and CO₂'s a third of the measured one. So a deposited film may pass a gas far more easily than these cells do.", "known_errors": "These are of the barrier to permeation in r²SCAN+rVV10, with percentages of the values' mean size. A case's cells scatter by 0.42 eV (37%) on average, as a standard deviation, so a median of five is itself rough. In cells of 22 films, nearly all of light elements, eight k-points or single points in a second code (our DFT code) each moved it by under 0.01 eV (under 1%) on average. Relaxing at the final settings moved it by 0.02 eV (1%), mostly through one cell that fell by a fifth. In the learned potential, eight copies of the cell with one molecule lowered it by 0.04 eV (3%) on average, and by up to 0.12 eV, in the 20 that converged. A harder search from another seed gave the same value, to 0.03 eV, in 24 of 28 cells, a lower one in two, a higher one in one, and no path in one. ", "film_alone": {"atoms_in_a_cell": {"N": 20, "O": 50, "Si": 40}, "density_g_per_cm3": 2.5, "median_gap_at_Γ_eV": {"r²SCAN+rVV10": 4.25, "rev-vdW-DF2": 3.69, "PBE0-D3(BJ)": 6.07, "r²SCAN": 4.33}}, "definitions": "A cell's path is the lowest that was found on which the gas can go on without end, in any one direction, through the periodic film. A window is a narrow place between two voids, and a top is a maximum of the energy along a path. The barrier to permeation is the highest top's energy minus the free gas's, and is negative where the whole path lies below that. The barrier to diffusion is that top's energy minus the cell's lowest site's, for a gas that has come to equilibrium among the sites. The gas has to stay whole, with no new covalent bond, though it may bind to a metal's ion, and H₂O, NH₃, HF and H₂ to any cation. Nothing here includes pinholes, cracks, grain boundaries, pores wider than a cell or transport after a reaction, any of which can carry far more in a real film. The potential searched the windows, dropping any hop in which the gas reacts, and it alone shows that a path joins up. DFT converged those of its tops that could be the highest, and their rivals, and then relaxed to both sides of the highest. A ring is a loop of the film's bonds at that top. The gas is followed in straight lines from the top to the minima on both sides, and may cross the smallest ring well before or after the top, which counts only if that ring is still whole. A larger ring is also named if one was found around the gas at the top. A top's lowest vibration is taken for the one along the path, and is left out. The gas's vibrations are harmonic, with the film held. One whose force constant is negative or under 0.05 eV/Å² is listed as soft, and is raised to that wherever it's used. The film's strain energy is that of its atoms as they stand, with the gas taken away, minus the relaxed film's. Two of the film's atoms count as bonded up to 0.33 Å beyond their covalent radii's sum, but not a metal to a metal, Si or Ge, nor two cations that only share an edge. A bond is listed as broken or made only if their distance also changes by more than 0.5 Å.", "cells_with_a_value": 5, "doubts": ["Some of these results are doubtful; see the notes after them."], "median_barrier_to_permeation_eV": {"r²SCAN+rVV10": 0.91, "rev-vdW-DF2": 0.94, "PBE0-D3(BJ)": 0.94, "r²SCAN": 1.19}, "methods_with_dispersion_agree_on_that": {"on_the_sign": true, "spread_eV": 0.03, "as_a_percent_of_r²SCAN+rVV10's": 3}, "median_barrier_to_diffusion_eV": {"r²SCAN+rVV10": 2.09, "rev-vdW-DF2": 2.18, "PBE0-D3(BJ)": 2.03, "r²SCAN": 2.1}, "r²SCAN+rVV10's_medians_with_the_gas's_zero-point_energy_eV": {"permeation": 1.09, "diffusion": 2.11}, "rough_permeability": {"about": "By transition-state theory at each cell's highest top alone: (kT/h) × (q_top/q_gas) × exp(−E/kT) × L²/(3V) ÷ RT. E is the barrier to permeation with no zero-point energy, L the path's repeat and V the cell's volume. q_top is the partition function of the gas's vibrations there, less the lowest, and q_gas the free ideal gas's in a unit volume, both from the bottoms of their wells. Every method takes r²SCAN+rVV10's vibrations. For a dilute gas, the flux through a film is this times the difference in pressure, divided by the thickness. It leaves out other paths and tops, tunnelling, the film's own motion and any change in the film on heating. It's therefore uncertain by a power of ten at best, and by many where the barrier is high, the film is cold or the cells differ. At 25 °C the median cell's lowest site would be half full at about 1e-3 Pa, above which the gas isn't dilute and this may not hold.", "median_log10_of_mol_per_m_s_Pa": {"25 °C": {"r²SCAN+rVV10": -33.5, "rev-vdW-DF2": -33.9, "PBE0-D3(BJ)": -33.9, "r²SCAN": -38.2}, "200 °C": {"r²SCAN+rVV10": -27.0, "rev-vdW-DF2": -27.2, "PBE0-D3(BJ)": -27.2, "r²SCAN": -29.9}, "400 °C": {"r²SCAN+rVV10": -23.6, "rev-vdW-DF2": -23.8, "PBE0-D3(BJ)": -23.8, "r²SCAN": -25.7}, "900 °C": {"r²SCAN+rVV10": -20.1, "rev-vdW-DF2": -20.2, "PBE0-D3(BJ)": -20.2, "r²SCAN": -21.3}}, "r²SCAN+rVV10's_in_each_cell": {"25 °C": [-33.5, -42.6, -26.4, -35.9, -21.5], "200 °C": [-27.0, -32.7, -22.3, -28.7, -19.2], "400 °C": [-23.6, -27.6, -20.1, -25.0, -18.0], "900 °C": [-20.1, -22.4, -17.7, -21.2, -16.6]}}, "by_cell": {"cell 1": {"search": "The potential tried 72 windows and relaxed 48 hops among 45 sites, in 37,226 force calls. The path repeats after 19.6 Å. DFT was run at 2 of its 12 tops, and at 2 of rival paths.", "highest_top": {"energy_above_the_free_gas_eV": {"r²SCAN+rVV10": 0.91, "rev-vdW-DF2": 0.94, "PBE0-D3(BJ)": 0.94, "r²SCAN": 1.19}, "r²SCAN+rVV10": {"it_is": "a converged saddle", "zero-point_energy_above_the_free_gas's_eV": 0.18, "gas's_wavenumbers_per_cm": [200, 400, 500, 780, 870, 1320, 1610, 1630, 3440, 3530, 3600], "gas's_bonds_Å": [1.01, 1.019, 1.022], "nearest_contacts_Å": "H···O 1.78, N···Si 1.96, H···O 2.00, H···O 2.21, H···Si 2.31, N···O 2.32", "gas's_Bader_charge": 0.0, "from_its_centre_to_the_untouched_film's_nearest_atom_Å": 1.67, "film's_largest_move_Å": "O 0.72", "film's_strain_energy_eV": 1.66, "film's_bonds_changed": "none", "gas's_atoms_from_its_centre_Å": "N -0.01 0.04 -0.05; H 0.59 0.50 0.63; H -0.88 -0.18 0.42; H 0.46 -0.83 -0.32", "film's_atoms_within_4_Å_of_that_centre": "Si -0.36 1.12 -1.65; O 1.27 0.96 -1.75; O -1.16 2.20 -0.66; N -1.60 -0.09 -2.07; O 1.73 -0.35 2.03; O -2.64 -0.43 0.54; O -0.88 -0.49 2.61; O 3.05 -0.42 -0.15; Si 0.59 -1.19 2.81; Si 2.77 0.82 -1.21; Si -2.97 -0.15 -1.06; Si -2.30 -1.07 2.00; O 0.55 -2.65 2.13; Si 3.27 -0.40 1.47; O -0.36 1.96 -3.15; O -0.01 -1.57 -3.49; Si -2.72 2.63 -0.79; N -2.08 -2.75 1.79; Si -1.44 -0.79 -3.61; N 3.26 2.26 -0.40"}}, "barrier_to_diffusion_eV": {"r²SCAN+rVV10": 1.89, "rev-vdW-DF2": 1.86, "PBE0-D3(BJ)": 1.91, "r²SCAN": 1.92}, "the_step_across_that_top_in_r²SCAN+rVV10": {"gas's_move_Å": 7.4, "film's_largest_move_Å": 0.3, "smallest_ring_found_that_the_gas_passes_through": "Si₆NO₅", "top_above_the_minima_on_its_two_sides,_at_the_relaxations'_settings_eV": [1.66, 1.29]}}, "cell 2": {"search": "The potential tried 71 windows and relaxed 123 hops among 63 sites, in 73,818 force calls. The path repeats after 10.8 Å. DFT was run at 2 of its 9 tops, and at 5 of rival paths.", "highest_top": {"energy_above_the_free_gas_eV": {"r²SCAN+rVV10": 1.48, "rev-vdW-DF2": 1.53, "PBE0-D3(BJ)": 1.47, "r²SCAN": 1.77}, "r²SCAN+rVV10": {"it_is": "a converged saddle", "zero-point_energy_above_the_free_gas's_eV": 0.13, "gas's_wavenumbers_per_cm": [220, 310, 400, 460, 740, 820, 1530, 1610, 3500, 3680, 3760], "gas's_bonds_Å": [1.0, 1.006, 1.008], "nearest_contacts_Å": "H···O 1.94, H···O 2.10, H···O 2.18, H···N 2.28, H···N 2.39, N···Si 2.47", "gas's_Bader_charge": 0.05, "from_its_centre_to_the_untouched_film's_nearest_atom_Å": 2.03, "film's_largest_move_Å": "O 0.44", "film's_strain_energy_eV": 0.98, "film's_bonds_changed": "none", "gas's_atoms_from_its_centre_Å": "N -0.01 0.01 0.00; H -0.69 -0.49 -0.53; H 0.81 0.39 -0.45; H -0.04 -0.07 1.00", "film's_atoms_within_4_Å_of_that_centre": "O -2.31 0.52 0.51; Si -1.57 1.92 0.04; Si 1.33 -2.04 -0.67; O -0.20 2.48 0.72; N 0.69 -1.33 -2.15; O 2.00 -1.52 0.78; O 2.72 0.63 -0.21; O -1.42 1.93 -1.58; Si 2.83 -0.21 1.24; O -0.14 -0.05 3.10; O 0.24 -3.16 -0.27; N -2.07 -0.69 -2.47; Si -3.07 -0.82 1.03; Si -1.54 0.95 -2.85; Si -0.87 -1.89 -2.77; O -2.61 -2.40 0.73; N 2.46 0.75 2.65; Si 1.00 1.10 3.50; N -0.03 0.94 -3.69; Si 0.87 -0.55 -3.70; O -2.81 -0.71 2.63; Si 0.15 3.51 1.91"}}, "barrier_to_diffusion_eV": {"r²SCAN+rVV10": 2.34, "rev-vdW-DF2": 2.27, "PBE0-D3(BJ)": 2.31, "r²SCAN": 2.36}, "the_step_across_that_top_in_r²SCAN+rVV10": {"gas's_move_Å": 1.3, "film's_largest_move_Å": 0.8, "smallest_ring_found_that_the_gas_passes_through": "Si₈N₃O₅", "top_above_the_minima_on_its_two_sides,_at_the_relaxations'_settings_eV": [1.15, 0.61]}}, "cell 3": {"search": "The potential tried 71 windows and relaxed 68 hops among 54 sites, in 50,601 force calls. The path repeats after 15.9 Å. DFT was run at 4 of its 11 tops, and at 3 of rival paths.", "highest_top": {"energy_above_the_free_gas_eV": {"r²SCAN+rVV10": 0.57, "rev-vdW-DF2": 0.66, "PBE0-D3(BJ)": 0.61, "r²SCAN": 0.87}, "r²SCAN+rVV10": {"it_is": "a converged saddle", "zero-point_energy_above_the_free_gas's_eV": 0.11, "gas's_wavenumbers_per_cm": [190, 240, 300, 470, 480, 1170, 1620, 1640, 3460, 3560, 3590], "gas's_bonds_Å": [1.016, 1.017, 1.018], "nearest_contacts_Å": "H···O 2.32, H···O 2.39, H···O 2.39, H···N 2.42, H···N 2.43, H···N 2.46", "gas's_Bader_charge": 0.01, "from_its_centre_to_the_untouched_film's_nearest_atom_Å": 1.95, "film's_largest_move_Å": "O 0.75", "film's_strain_energy_eV": 0.75, "film's_bonds_changed": "none", "gas's_atoms_from_its_centre_Å": "N 0.06 -0.03 -0.02; H -0.44 -0.49 0.74; H 0.18 0.93 0.29; H -0.58 -0.01 -0.81", "film's_atoms_within_4_Å_of_that_centre": "Si 1.68 -1.98 -0.33; O 2.49 -0.83 0.46; N 0.10 -2.64 -0.73; O -2.49 0.59 1.30; O -2.09 1.78 -1.31; Si 2.94 0.65 0.78; O -0.48 -0.93 -2.93; O 2.61 1.69 -0.44; N -2.85 -0.82 -1.09; O 0.28 2.75 -1.59; O 2.13 1.21 2.06; Si -3.04 -0.80 0.63; O 1.95 -1.68 -1.94; N -0.39 2.28 2.27; N -2.13 -2.18 1.13; Si 0.46 -2.19 -2.41; Si -1.34 -3.24 -0.03; Si 1.69 3.00 -0.80; Si -2.03 1.65 2.45; Si -1.28 3.16 -1.33; Si -3.09 0.68 -1.89; Si 1.02 1.73 3.12; O -0.88 -1.52 3.43; O 1.28 3.69 0.63; Si -0.17 3.72 1.36"}}, "barrier_to_diffusion_eV": {"r²SCAN+rVV10": 2.58, "rev-vdW-DF2": 2.49, "PBE0-D3(BJ)": 2.61, "r²SCAN": 2.61}, "the_step_across_that_top_in_r²SCAN+rVV10": {"gas's_move_Å": 2.2, "film's_largest_move_Å": 0.7, "smallest_ring_found_that_the_gas_passes_through": "Si₆N₃O₃", "larger_ring_found_around_the_gas_at_the_top": "Si₇N₃O₄", "top_above_the_minima_on_its_two_sides,_at_the_relaxations'_settings_eV": [0.35, 0.37]}}, "cell 4": {"search": "The potential tried 72 windows and relaxed 76 hops among 58 sites, in 48,771 force calls. The path repeats after 11.6 Å. DFT was run at 3 of its 6 tops, and at 0 of rival paths.", "highest_top": {"energy_above_the_free_gas_eV": {"r²SCAN+rVV10": 1.0, "rev-vdW-DF2": 1.12, "PBE0-D3(BJ)": 1.0, "r²SCAN": 1.3}, "r²SCAN+rVV10": {"it_is": "a converged saddle", "zero-point_energy_above_the_free_gas's_eV": 0.2, "gas's_wavenumbers_per_cm": [240, 390, 700, 920, 980, 1410, 1520, 1590, 3400, 3480, 3540], "gas's_bonds_Å": [1.017, 1.019, 1.025], "nearest_contacts_Å": "N···Si 1.80, H···O 2.05, H···O 2.06, H···N 2.08, H···O 2.22, H···O 2.36", "gas's_Bader_charge": 0.01, "from_its_centre_to_the_untouched_film's_nearest_atom_Å": 1.79, "film's_largest_move_Å": "N 0.56", "film's_strain_energy_eV": 2.47, "film's_bonds_changed": {"broken": {"Si–N": 1}}, "gas's_atoms_from_its_centre_Å": "N 0.01 -0.06 0.02; H -0.46 -0.07 -0.89; H -0.52 0.46 0.71; H 0.88 0.47 -0.09", "film's_atoms_within_4_Å_of_that_centre": "Si 0.25 -1.75 0.59; O -0.80 2.25 -0.27; O 0.79 -2.07 -0.99; N 0.47 -0.22 2.41; O 0.56 1.12 -2.21; N -1.32 -1.86 1.42; Si -0.45 2.31 -1.84; O 2.18 1.52 1.36; Si -0.82 -1.10 2.93; Si 1.86 0.57 2.70; O -2.54 1.60 1.49; N 1.19 -2.86 1.47; Si -2.05 2.85 0.56; Si 1.83 -2.16 -2.23; Si -2.86 -2.13 0.77; O -2.49 -2.57 -0.73; Si 1.06 0.35 -3.52; O -1.77 1.95 -2.65; N 2.31 -0.74 -3.03; O -3.77 -0.81 0.43"}}, "barrier_to_diffusion_eV": {"r²SCAN+rVV10": 2.09, "rev-vdW-DF2": 2.18, "PBE0-D3(BJ)": 2.03, "r²SCAN": 2.1}, "the_step_across_that_top_in_r²SCAN+rVV10": {"gas's_move_Å": 2.2, "film's_largest_move_Å": 1.1, "smallest_ring_found_that_the_gas_passes_through": "Si₇N₂O₅", "top_above_the_minima_on_its_two_sides,_at_the_relaxations'_settings_eV": [0.76, 0.86]}}, "cell 5": {"search": "The potential tried 71 windows and relaxed 78 hops among 50 sites, in 59,021 force calls. The path repeats after 11.4 Å. DFT was run at 4 of its 12 tops, and at 3 of rival paths. It found a dip beside the highest, and so searched on beyond that.", "highest_top": {"energy_above_the_free_gas_eV": {"r²SCAN+rVV10": 0.27, "rev-vdW-DF2": 0.41, "PBE0-D3(BJ)": 0.3, "r²SCAN": 0.55}, "r²SCAN+rVV10": {"it_is": "a converged saddle", "zero-point_energy_above_the_free_gas's_eV": 0.11, "gas's_wavenumbers_per_cm": [190, 260, 300, 320, 480, 1050, 1640, 1660, 3490, 3600, 3660], "gas's_bonds_Å": [1.01, 1.015, 1.016], "nearest_contacts_Å": "H···O 1.96, H···O 2.18, H···O 2.19, H···O 2.21, H···N 2.63, H···Si 2.64", "gas's_Bader_charge": 0.0, "from_its_centre_to_the_untouched_film's_nearest_atom_Å": 2.31, "film's_largest_move_Å": "O 0.28", "film's_strain_energy_eV": 0.28, "film's_bonds_changed": "none", "gas's_atoms_from_its_centre_Å": "N -0.04 0.03 0.05; H 0.51 0.71 -0.47; H 0.60 -0.63 0.46; H -0.59 -0.49 -0.63", "film's_atoms_within_4_Å_of_that_centre": "O -1.46 1.27 -1.58; O -1.17 0.14 2.58; O 2.14 -1.84 0.45; O 1.26 1.21 2.43; O 1.40 2.48 -1.41; Si 0.30 0.13 3.16; O -2.01 -1.75 -1.77; Si -2.42 2.05 -0.47; N -0.22 -3.20 -0.07; Si 1.46 -3.02 -0.43; N 1.09 -1.37 2.94; O 3.03 1.75 0.55; N -3.10 1.44 1.04; Si 2.51 -1.58 2.03; Si -1.18 1.13 -3.22; Si -2.73 0.32 2.36; Si 2.83 1.20 2.04; Si -1.57 -3.18 -1.15; O 1.52 -2.77 -2.01; O -1.71 3.49 -0.08; Si 2.72 2.87 -0.53"}}, "barrier_to_diffusion_eV": {"r²SCAN+rVV10": 1.48, "rev-vdW-DF2": 1.51, "PBE0-D3(BJ)": 1.54, "r²SCAN": 1.48}, "the_step_across_that_top_in_r²SCAN+rVV10": {"gas's_move_Å": 0.9, "film's_largest_move_Å": 0.3, "top_above_the_minima_on_its_two_sides,_at_the_relaxations'_settings_eV": [0.22, 0.0]}}}, "notes_on_the_results": {"doubts": ["The search in cell 2 stopped at its limit, so a lower path is more likely to have been missed there.", "In cell 5, r²SCAN+rVV10 confirmed no saddle at 1 of the path's tops, and slid well aside and below the proposal there, so the value may be too low."]}, "run_times": ["r²SCAN+rVV10 relaxation and vibrations of the free gas, in VASP (4 atoms): 650 s on 16 vCPUs (Intel Xeon).", "single points in r²SCAN+rVV10, then rev-vdW-DF2, then r²SCAN, then PBE0-D3(BJ), in VASP, 16 runs (4 to 114 atoms): 165 to 1,617 s each on 16 vCPUs (AMD EPYC, Intel Xeon).", "r²SCAN+rVV10 relaxation of the film alone, in VASP, 11 runs (110 atoms): 214 to 868 s each on 16 vCPUs (AMD EPYC, Intel Xeon).", "the search for sites and paths with the learned potential PET-MAD-S 1.6, 5 runs (114 atoms): 7,559 to 10,380 s each on 16 vCPUs (AMD EPYC, Intel Xeon).", "r²SCAN+rVV10 relaxation of the gas at a site, in VASP, 14 runs (114 atoms): 135 to 390 s each on 16 vCPUs (AMD EPYC, Intel Xeon).", "r²SCAN+rVV10 search for the saddle at a top, in VASP, 29 runs (114 atoms): 286 to 1,417 s each on 16 vCPUs (AMD EPYC, Intel Xeon).", "r²SCAN+rVV10 relaxations from both sides of the highest top, in VASP, 5 runs (114 atoms): 815 to 2,559 s each on 16 vCPUs (AMD EPYC, Intel Xeon).", "single points in r²SCAN+rVV10, in VASP, 10 runs (110 atoms): 195 to 479 s each on 16 vCPUs (AMD EPYC, Intel Xeon).", "r²SCAN+rVV10 vibrations of the gas in the held film, in VASP, 10 runs (114 atoms): 1,082 to 1,728 s each on 16 vCPUs (AMD EPYC, Intel Xeon)."]}